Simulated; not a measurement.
{"formula": "ZnSe", "space_group": "P6_3mc", "property": "point defect", "of": {"defect": "Zn on Se's site"}, "method": {"name": "HSE06 supercell at one k-point, with the atoms held where r²SCAN left them after a search in PBEsol, and corrected for its size", "program": "VASP 6.6.1, with our DFT code for the band gap and the permittivities, and pydefect 0.10.1 for the correction", "known_error": "This sort of defect wasn't checked systematically, but donors' levels deeper than 0.1 eV were 0.3 eV from measured ones on average, and anion vacancies' 0.5 eV."}, "notes": ["Charges from +2 to −4 were calculated, in a supercell of 48 atoms whose images lie 10.4 Å apart. There, at one mean-value k-point, away from Γ, VASP relaxed 19 defect structures with PBEsol, and then, with r²SCAN, the best at each charge that the defect held. A relaxation stops, often at its first step in the second functional, once it is predicted to gain under 4 meV more in the first or 8 meV in the second, and that gain is counted. One that runs out of steps may have up to 50 meV left. The size correction (after Kumagai and Oba) uses a static permittivity of 9.1 to 9.6 by axis.", "Only the nearest neighbours are listed, so longer bonds may be left out.", "The remaining notes are on the crystal's structure and ground state.", "The gap in r²SCAN is typically 20 to 30% too narrow, by our tests."], "caution": "Some of these results are doubtful; see the notes after them.", "structure": {"cell": {"a": 4, "c": 6.57}, "sites": [["Zn", "2b", "1/3", "2/3", 0], ["Se", "2b", "1/3", "2/3", 0.374]], "relaxed_in": "r²SCAN", "starting_structure": "a measured one from the Crystallography Open Database"}, "values": {"host_band_gap_eV": 2.46, "stable_charges": [2, 1, 0, -1], "transition_levels": [{"charges": "+2/+1", "above_valence_band_eV": 1.47, "below_conduction_band_eV": 0.99}, {"charges": "+1/0", "above_valence_band_eV": 1.61, "below_conduction_band_eV": 0.85}, {"charges": "0/-1", "above_valence_band_eV": 2.17, "below_conduction_band_eV": 0.28}]}, "ground_state": {"method": "r²SCAN", "program": "our DFT code", "energy_above_hull_meV_per_atom": 0, "magnetic_order": "none"}, "notes_on_the_results": {"notes": ["VASP then ran HSE06 on five of the defect's structures and on the perfect cell, with the atoms held. Those are the states that were stable in r²SCAN or might become so, and the hybrid hasn't tested any other charge. The valence-band top is the perfect cell's highest level, moved by r²SCAN's step from its k-point to the true top, and the gap of 2.5 eV is HSE06's by our DFT code.", "As the Fermi level rises through the gap, the defect's charge goes from +2 to +1, then 0, then −1. (+2/+1) lies 1.47 eV above the valence-band top and 0.99 eV below the conduction-band bottom. (+1/0) lies 1.61 eV above the valence-band top and 0.85 eV below the conduction-band bottom. (0/−1) lies 2.17 eV above the valence-band top and 0.28 eV below the conduction-band bottom.", "Counting from the valence-band top, the study from r²SCAN's energies, in the same gap, has (+2/+1) at 1.25 eV; (+1/0) at 1.46 eV; (0/−1) at 2.03 eV.", "At a charge of −1, with one unpaired electron and 66% of the atoms' spin on three Zn, it has 4 Zn at 2.37 to 2.50 Å, where Se had 4 Zn at 2.45 Å, and lies 0.3 Å off the site, and 2 Zn atoms have moved 0.8 Å off their sites. At a charge of 0, it has 4 Zn at 2.47 to 2.51 Å, where Se had 4 Zn at 2.45 Å, and lies 0.3 Å off the site, and 2 Zn atoms have moved 0.7 to 0.8 Å off their sites. At a charge of +1, with one unpaired electron and 65% of the atoms' spin on three Zn, it has 4 Zn at 2.48 to 2.87 Å, where Se had 4 Zn at 2.45 Å. At a charge of +2, it has 4 Zn at 2.82 to 2.96 Å, where Se had 4 Zn at 2.45 Å.", "The charge +1 is stable by only 0.07 eV, which is within this method's error, so it may not be stable at all. HSE06 often makes so wide a gap too narrow, by a few tenths of an eV or, in the widest, by over 2 eV, so levels may lie further from one edge or both than is given, and one just inside the true gap may be missed.", "Another form of this crystal is 4 meV per atom lower, so this one may be unstable to a distortion that this supercell can't hold."]}, "run_times": {"this_property": ["Our DFT code, r²SCAN single point (4 atoms, 144 k-points): 6 s on 4 vCPUs (AMD EPYC).", "Our DFT code, HSE06 single point (4 atoms, 144 k-points): 9 s on 16 vCPUs (AMD EPYC).", "Our DFT code, r²SCAN single point with band energies (4 atoms, 245 k-points, bands at 4 k-points): 7 s on 4 vCPUs (AMD EPYC).", "Our DFT code, r²SCAN DFPT Γ-point phonons, permittivity and Born charges with their ground state (4 atoms, 196 k-points, further k-points of its own for the field's response): 37 s on 4 vCPUs (AMD EPYC).", "pydefect, finite-size charge corrections, 26 runs: 2 to 3 s each on 4 vCPUs, summing to 60 s.", "Its runs, timed or not, include those on the perfect crystal, and the semilocal search for the defect's structures."]}}